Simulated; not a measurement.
{"formula": "Li3Rh2PuS6", "space_group": "C2/m", "property": "relaxed structure and formation energy", "method": {"name": "r²SCAN", "program": "dft", "known_error": "On compounds of Pa to Cm in our tests, with or without rVV10, it missed over 50 measured formation enthalpies by 0.07 to 0.08 eV per atom and 147 volumes by 2.2% on average."}, "notes": ["A learned potential took the relaxation's first steps, and DFT finished it. No distortion of lower symmetry was looked for, except any that an order of spins or orbitals brings, so the crystal may be unstable against one.", "The values with spin–orbit coupling rest on a further run, with no atom moved and the spins started along c. All the others leave it out. With Pa to Cm we haven't tested the coupling's effect on the formation energy against measurement, and it can differ much between functionals and between programs.", "The hull is built from a list of measured and predicted phases of these elements, in the same method. Most of those were relaxed by a learned potential and then loosely by DFT, which in a few left the potential's cell as it was.", "In our tests the cohesive energies of 22 transition metals missed by 0.4 eV per atom on average, and a compound carries its elements' errors in proportion.", "In our tests the cohesive energies of Th to Cm missed by up to 1 eV per atom.", "The density takes Pu's mass number as 244.", "A label such as Li1 counts that element's sites, in the structure's order.", "The formation energy is relative to bcc Li, fcc Rh, distorted δ-Pu (not its usual form, antiferromagnetic in r²SCAN, unlike the real metal) and orthorhombic S₈.", "Our list of phases has no other structure of this formula, so none was compared.", "A partly filled 5f shell has several states in r²SCAN, and a calculation can end in one that is up to 0.1 eV per atom above the lowest, with another gap and another ranking of the magnetic orders.", "The moments on plutonium are the spins alone, without the orbital moment, which opposes the spin and is usually as large or larger. The real moments on plutonium, and their order, may be quite different, or they may vanish. With five 5f electrons plutonium's real moment is about 1 μB at most, and with six it is zero, so a larger spin here doesn't mean a larger real moment.", "Plutonium has no stable isotope, so this crystal is radioactive.", "Its two gaps alone don't show whether spin–orbit coupling has inverted the bands.", "With spin–orbit coupling a gap in r²SCAN is usually too narrow, unless the bands are inverted, so it needn't be nearer the real one than the gap without.", "r²SCAN can choose the wrong magnetic order, or give one to a crystal that really has none."], "structure": {"cell": {"a": 6.184, "b": 10.701, "c": 6.534, "beta": 108.39}, "sites": [["Li", "2a", 0, 0, 0], ["Li", "4g", 0, 0.3351, 0], ["Rh", "4h", 0, 0.1668, 0.5], ["Pu", "2d", 0, 0.5, 0.5], ["S", "4i", 0.2066, 0, 0.7347], ["S", "8j", 0.237, 0.1866, 0.2688]], "relaxed_in": "r²SCAN", "before_relaxation": {"source": "a calculated one from the Alexandria database", "space_group": "C2/m", "cell": {"a": 6.181, "b": 10.679, "c": 6.535, "beta": 108.33}, "sites": [["Li", "2a", 0, 0, 0], ["Li", "4g", 0, 0.3372, 0], ["Rh", "4h", 0, 0.167, 0.5], ["Pu", "2d", 0, 0.5, 0.5], ["S", "4i", 0.2106, 0, 0.7351], ["S", "8j", 0.2386, 0.1845, 0.2678]]}}, "values": {"formation_energy_eV_per_atom": -1.256, "energy_above_hull_meV_per_atom": 32, "cohesive_energy_eV_per_atom": 4.3, "band_gap_eV": 0.3, "gap_is_direct": false, "least_direct_gap_eV": 0.36, "density_g_per_cm3": 5.37, "volume_Å3_per_atom": 17.1, "magnetic_order": "antiferromagnetic", "kind_of_order_is_decided_in_this_method": true, "net_moment_μB_per_formula_unit": 0.0, "formation_energy_with_spin_orbit_eV_per_atom": -1.249, "band_gap_with_spin_orbit_eV": 0.08, "dimensions_of_bonding": 3, "is_polar": false, "nearest_neighbours_Å": {"Rh–S": 2.42, "Li–S": 2.46, "Pu–S": 2.71}, "neighbours": {"Li1": "6 S (2 at 2.46 and 4 at 2.76 Å, the nearest two 180° apart) [LiS₆ octahedron, uneven bonds, angles 81 to 99°]", "Li2": "6 S (2 at 2.48, 2 at 2.73 and 2 at 2.75 Å) [LiS₆ octahedron, uneven bonds, angles 80 to 100°]", "Rh": "6 S (4 at 2.42 and 2 at 2.44 Å) [RhS₆ octahedron, angles 85 to 99°]", "Pu": "6 S (4 at 2.71 and 2 at 2.72 Å) [PuS₆ octahedron, angles 85 to 95°]", "S1": "2 Rh at 2.44 Å, 3 Li (1 at 2.46 and 2 at 2.73 Å) and 1 Pu at 2.72 Å", "S2": "2 Rh at 2.42 Å, 3 Li (1 at 2.48, 1 at 2.75 and 1 at 2.76 Å) and 1 Pu at 2.71 Å"}, "shortest_distances_of_other_pairs_Å": {"Li–Li": 3.53, "Rh–Pu": 3.57, "Rh–Rh": 3.57, "Li–Pu": 3.71, "Li–Rh": 3.72}, "lowest_mixture_of_other_formulas": [{"formula": "LiRhS2", "space_group": "P-3m1", "share_of_atoms": 0.667, "formation_energy_eV_per_atom": -0.97, "structure_is_by_analogy": true}, {"formula": "Pu2S3", "space_group": "Pnma", "share_of_atoms": 0.208, "formation_energy_eV_per_atom": -2.167, "structure_is_by_analogy": true}, {"formula": "Li2S", "space_group": "Fm-3m", "share_of_atoms": 0.125, "formation_energy_eV_per_atom": -1.511, "structure_is_from": "the Materials Project"}], "energy_above_that_mixture_meV_per_atom": 32}, "notes_on_the_results": {"notes": ["Through its 6 S, each Li shares edges with 6 Li, 4 Rh and 2 Pu, and corners with 4 Rh and 2 Pu. Through its 6 S, Rh shares edges with 6 Li, 3 Rh and 3 Pu, and corners with 6 Li. Through its 6 S, Pu shares edges with 6 Li and 6 Rh, and corners with 6 Li.", "Its gap is called direct or indirect in the zone of the magnetic cell, which is twice as large as the crystal's primitive cell and folds its bands. r²SCAN puts the filled 5f levels of plutonium too high and the empty ones too low, so the real gap may be much wider than r²SCAN's."]}, "run_times": {"relaxation_and_ground_state": ["The learned potential PET-OMat, first guess at the structure, which DFT may not use (12 atoms): 7 s on 4 vCPUs (Intel Xeon).", "r²SCAN single point, 5 runs (12 atoms, spin-polarised): from 46 s to 58 s (both of those: 96 k-points, light settings) on 4 vCPUs (Intel Xeon), summing to 4.2 min.", "r²SCAN single point, 9 runs (spin-polarised): from 16 s (12 atoms, 128 k-points, light settings) to 58 s (24 atoms, 96 k-points) on 16 vCPUs (Intel Xeon), summing to 5.0 min.", "r²SCAN relaxation (12 atoms, 100 k-points, spin-polarised, 6 steps): 53 s on 16 vCPUs (Intel Xeon).", "r²SCAN single point with band energies, 4 runs (24 atoms, spin-polarised): from 37 s (32 k-points, bands at 13 k-points) to 2.5 min (96 k-points, bands at 194 k-points) on 16 vCPUs, summing to 5.8 min.", "r²SCAN+SOC single point with band energies, 2 runs (24 atoms, 32 k-points): 7.3 min (bands at 13 k-points) and 46 min (with a search for the band edges over many further k-points) on 16 vCPUs (Intel Xeon).", "Together these used 18 vCPU-hours."]}}